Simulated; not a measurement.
{"material": "an amorphous solid of 10.0% As, 32.5% Ge, 57.5% Se by atoms", "nominal_atomic_percent": {"As": 10.0, "Ge": 32.5, "Se": 57.5}, "how_its_cells_were_made": "A learned potential (a NEP) cooled 6 melts of about 100 atoms (starting temperature 1200 K) at 0.7 K/ps, under 0.3 GPa, and another, PET-MAD, annealed them. VASP, in r²SCAN+rVV10 without spin, then relaxed each glass's atoms and volume at 0 K. The melts were cooled under a load, which was chosen to bring six trial glasses near their measured densities. So fast a quench leaves more disorder than a real glass has, and the composition may really crystallise or unmix.", "cell": "Number 5 of 6. One cell's values scatter about the glass's.", "atoms_in_the_cell": {"As": 10, "Ge": 32, "Se": 57}, "structure": {"method": "A learned potential's quench, last relaxed in r²SCAN+rVV10 by our DFT code.", "cubic_cell_side_angstrom": 14.211, "positions_angstrom": {"As": [[1.56, 9.92, 3.38], [7.57, 6.87, 11.45], [13.12, 6.96, 8.31], [11.79, 7.43, 10.4], [3.87, 12.54, 11.8], [11.0, 11.74, 6.28], [11.35, 3.19, 0.9], [11.97, 11.79, 13.82], [5.17, 8.63, 0.21], [5.37, 6.71, 12.76]], "Ge": [[0.6, 5.25, 11.45], [3.33, 3.55, 11.05], [13.37, 9.14, 11.38], [5.59, 13.64, 13.23], [5.09, 9.54, 4.7], [2.41, 1.09, 10.86], [3.68, 1.79, 5.9], [3.84, 7.38, 4.62], [1.7, 4.8, 2.68], [5.51, 10.21, 7.13], [6.74, 10.31, 13.53], [3.38, 13.2, 8.31], [7.42, 8.98, 10.18], [11.49, 9.05, 3.86], [2.2, 8.74, 12.1], [13.81, 7.12, 5.1], [9.04, 1.02, 8.49], [1.0, 3.01, 13.9], [7.96, 7.95, 5.38], [5.93, 2.97, 8.66], [11.75, 3.2, 6.05], [9.24, 11.51, 8.06], [8.27, 1.45, 14.06], [12.07, 0.26, 8.46], [4.75, 1.44, 0.24], [11.21, 0.74, 1.33], [12.16, 3.65, 9.3], [5.71, 4.83, 5.84], [12.93, 12.04, 2.85], [2.16, 2.28, 2.75], [8.75, 7.5, 13.54], [9.57, 6.04, 1.97]], "Se": [[12.32, 5.5, 11.62], [5.78, 3.28, 10.99], [6.78, 0.94, 7.81], [0.21, 8.2, 13.3], [5.31, 2.86, 4.55], [2.08, 13.86, 12.78], [13.33, 8.06, 2.83], [0.65, 5.51, 8.96], [6.43, 10.88, 11.23], [0.04, 2.62, 11.79], [10.37, 0.72, 6.56], [4.14, 13.68, 6.13], [3.51, 10.85, 8.31], [7.62, 0.14, 12.21], [10.75, 10.99, 2.79], [8.98, 0.09, 1.67], [3.42, 3.35, 13.62], [12.69, 11.44, 11.58], [10.89, 6.7, 0.12], [3.86, 0.67, 2.28], [9.8, 3.78, 2.65], [7.2, 4.7, 7.66], [14.07, 11.59, 0.86], [6.58, 2.88, 0.67], [12.87, 12.28, 7.65], [1.17, 9.55, 10.12], [4.75, 14.09, 10.08], [9.94, 2.92, 13.21], [3.6, 2.93, 8.0], [10.03, 7.13, 4.08], [1.51, 1.61, 4.93], [11.99, 14.16, 13.41], [7.43, 6.49, 1.05], [0.52, 5.15, 0.61], [6.05, 8.24, 8.36], [0.42, 1.43, 1.32], [0.24, 11.55, 4.59], [3.66, 5.87, 6.42], [9.01, 9.81, 13.92], [13.47, 2.31, 7.42], [7.16, 9.56, 3.63], [3.3, 6.55, 2.42], [3.73, 11.08, 3.56], [0.37, 4.87, 4.62], [1.31, 14.08, 9.03], [11.5, 9.35, 6.22], [9.57, 13.21, 9.71], [9.69, 2.86, 9.74], [3.73, 7.23, 11.1], [9.57, 9.52, 9.32], [6.17, 12.13, 0.76], [1.77, 8.56, 5.4], [11.3, 5.4, 7.67], [3.3, 9.99, 13.8], [6.64, 6.16, 4.17], [12.36, 0.1, 3.33], [7.17, 11.9, 6.91]]}}, "density": {"method": "The volume that VASP's r²SCAN+rVV10 gave after the learned potential's quench.", "known_error": "It was about 4% under the measured density in 32 chalcogenide glasses and films.", "g_per_cm3": 4.38}, "thermal_conductivity": {"method": "Calculated by the harmonic theory of Allen and Feldman, in r²SCAN+rVV10 without spin, by our plane-wave PAW DFT code. That relaxed the cell's atoms again at its volume, to 0.003 eV/Å, and found its force constants by perturbation theory, at 300 eV and Γ. They were interpolated to 4×4×4 wavevectors, with the long-ranged forces of the Born charges. A mode's diffusivity sums its couplings to the others by the heat flux, and we gave that sum's delta function a Gaussian's standard deviation of 0.41 meV, which is four spacings of the lower half of the modes. The modes have Bose–Einstein statistics, and the structure is frozen at every temperature. Anharmonicity, the long free paths of sound waves, any electrons' heat and a film's interfaces are left out.", "known_error": "It usually reads low, and it failed its check on changes. For about 35 chalcogenide glasses and films at room temperature, it gave a median of about 0.75 of the measured value, and 0.6 to 1.15 for eight in ten. Most bulk selenides read about 0.7, as did Ge₂Sb₂Te₅, the best-measured film, while one laboratory's films and two Te-rich glasses mostly read high. It followed the changes among bulk Ge–Ga–Se glasses, but among like tellurides it did worse than assuming none. Other temperatures are unchecked, and many such glasses soften or crystallise below 600 K.", "at_300_k_w_per_m_k": 0.162, "along_x_y_and_z_at_300_k_w_per_m_k": [0.154, 0.183, 0.148], "by_temperature_w_per_m_k": {"100 K": 0.141, "150 K": 0.153, "200 K": 0.158, "250 K": 0.16, "300 K": 0.162, "400 K": 0.164, "500 K": 0.164, "600 K": 0.165}}, "dielectric_response": {"method": "Perturbation theory in r²SCAN+rVV10 by our DFT code, on one shifted k-point, with the ions' part from the harmonic modes at Γ. One soft mode can dominate that part in a cell.", "known_error": "These weren't checked against measurements, and defect levels in a quenched cell's gap can inflate them. In 99 chalcogenide cells the electronic constant was a median 6% above that of a method in VASP, and the static one 9%.", "electronic_dielectric_constant": 7.79, "static_dielectric_constant": 12.7, "mean_born_charges_e": {"As": 1.01, "Ge": 2.23, "Se": -1.43}}, "run_times": ["r²SCAN+rVV10 relaxation, perturbation theory with a field and Allen–Feldman sums in our DFT code (99 atoms): 1,201 s on 16 vCPUs (AMD EPYC)."]}